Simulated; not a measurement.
{"formula": "BaSr2Zn2", "space_group": "C2/m", "property": "orbital make-up of the electronic states", "method": {"name": "r²SCAN, with Löwdin's projections of the states", "program": "our DFT code", "known_error": "In our tests on 61 crystals, our DFT code and VASP agreed within 0.05 eV on a centre and 1 point on a share nine times in ten, but another choice of orbitals often changes a share by 10 to 60% of itself, and typically moves a centre by 0.1 eV, or by 0.3 for an early metal's d and 0.7 for a metal's p."}, "notes": ["Our DFT code projects the states on free atoms' orbitals, made orthogonal by Löwdin's method, and our own script averages over energy, so counts and shares are approximate.", "The remaining notes are on the crystal's structure and ground state.", "r²SCAN can give a metal moments that are too large, or that the real one lacks, and can choose the wrong order."], "caution": "The crystal's structure or ground state is in some doubt; see the notes after the results.", "structure": {"cell": {"a": 13.927, "b": 4.508, "c": 6.264, "beta": 100.26}, "sites": [["Ba", "2a", 0, 0, 0], ["Sr", "4i", 0.3525, 0, 0.4295], ["Zn", "4i", 0.2638, 0, 0.9149]], "relaxed_in": "r²SCAN", "starting_structure": "a calculated one from the Alexandria database"}, "values": {"filled_shells": null, "shares_at_the_fermi_level_percent": null}, "ground_state": {"method": "r²SCAN", "program": "our DFT code", "energy_above_hull_meV_per_atom": 67, "magnetic_order": "ferromagnetic", "kind_of_order_is_decided_in_this_method": false}, "notes_on_the_results": {"notes": ["A run for this analysis departs from the ground state's: a moment differs by 0.22 μB. So one of the two isn't converged, or they are in different states. For that reason its figures, which follow, don't count as the crystal's values. Filled states per atom, of the shells that this analysis covers, with their centre, and in brackets their mean energies around the 10% and the 90% mark: Ba 5p, 6.0 electrons at −14.61 eV (−14.72 to −14.50); Zn 3d, 10.0 electrons at −7.32 eV (−7.70 to −7.02). Energies are from the Fermi level, and states are counted down to −17 eV. A shell may have gaps between its marks, and a little weight in a distant band can pull either one far out.", "A run for this analysis departs from the ground state's: a moment differs by 0.22 μB. So one of the two isn't converged, or they are in different states. For that reason its figures, which follow, don't count as the crystal's values. States at the Fermi level, per eV and per atom of each element: Ba 5d 1.343, Sr 4d 0.935 and Zn 3d 0.005. So the states there are 29% Ba 5d, 41% Sr 4d and 30% in other orbitals. The d shells of Ba and Sr are wide enough to take in part of their neighbours' states, so their shares can be too high. All the states, of both spins, per eV and atom: 0.919 at the Fermi level. Below it they average 0.768 over 0.3 eV and 0.621 over 1.5 eV, and above it 1.372 and 1.171. Within 1.5 eV of the Fermi level, and averaged over about 0.1 eV, that density is highest (1.54) at +0.30 eV. It is lowest (0.36) at −1.40 eV.", "The remaining notes are on the crystal's structure and ground state.", "Another structure of this formula, one from Alexandria in space group P4/mbm, lies 35 meV per atom below the crystal.", "The magnetic order is undecided, since no order with opposed spins was tried."]}, "run_times": {"this_property": ["Our DFT code, r²SCAN single point with density of states, 8 runs (5 atoms, 2,475-point k-mesh for the density of states, spin-polarised): from 2.0 min (384 k-points) to 4.8 min (1,521 k-points) on 16 vCPUs, summing to 26 min.", "Of these, the runs added for the analysis of the shells (methods run: r²SCAN) used 3.6 vCPU-hours.", "Of these, the runs added for the analysis of the Fermi level (methods run: r²SCAN) used 3.2 vCPU-hours.", "A calculation may also rest on runs that weren't added for it."]}}